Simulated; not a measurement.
{"fragment": "CH3CH2CH2", "formula": "C3H7", "face": "Al₃Ta(110)", "about": "Part of a network of reactions for the thermal atomic layer deposition of Al3Ta on itself. The slab was cut from the crystal at rev-vdW-DF2's lattice (a = 3.846, c = 8.550 Å), and is 8.1 Å thick, with its lowest 57% of atoms held and Al outermost. In rev-vdW-DF2 it had the lowest surface energy of 23 endings of 9 low-index faces that aren't polar, each in its smallest cell, at chemical potentials midway between those of the film's equilibria with its two neighbouring solids. In rev-vdW-DF2's tests of this slab with Cl, CO and an adatom, a finer k-mesh than the energies' moved an energy of adsorption by up to 0.01 eV (0.7%), a wider cell (where the site was the same) by 0.01 eV (0.6%), and more held layers by 0.04 eV (2.3%), where the percentages are of those energies' mean size.", "method": "Plane-wave PAW DFT. rev-vdW-DF2 made the structures and vibrations, from starts that learned potentials proposed, and r²SCAN+rVV10, optB88-vdW and RPBE are single points on those structures. optB88-vdW is close kin to rev-vdW-DF2, so their agreement shows little, and RPBE has no dispersion, so it binds large fragments too weakly. A star marks what is adsorbed. Each fragment is alone in its cell on a clean face, where a film that grows is crowded and rough. Energies are electronic, with no zero-point energy unless they say so. The slab is Al66Ta18, with its lowest 48 atoms held, in a cell of 1.40 nm² by 25 Å, with a dipole correction. Its k-mesh is 2×2 shifted for structures and 3×3 for energies, which are extrapolated from a Gaussian smearing of 0.2 eV. Each energy had a search for lower electronic states. rev-vdW-DF2's also tested for a magnet, and the other methods have spin only where it found one. Free molecules and solids were relaxed in rev-vdW-DF2 too, in cells and meshes of their own, and each method has one cutoff for them and the slab. Atoms count as bonded within 1.22 times the sum of their covalent radii plus 0.1 Å, and hollows of different stacking aren't told apart. Wavenumbers are with the slab held still, so by the reduced mass the stretch of a bond to one of its atoms is too low, by up to about half where that atom is much the lighter.", "search": "The learned potential PET-MAD relaxed 112 starts, which were made by docking it at random sites. It then tried 64 changes to the lowest. Another learned potential relaxed 144 more starts. DFT relaxed 4 of the proposed structures.", "known_errors": ["Against 9 binding energies of H, O and small molecules on Ru, Rh and Ir, derived from measurements, the mean absolute error was 0.33 eV (29% of the mean size) in rev-vdW-DF2, 0.49 (43%) in r²SCAN+rVV10, 0.33 (29%) in optB88-vdW and 0.29 (25%) in RPBE. In rev-vdW-DF2, all of them were too strong. RPBE's error is mostly that of NH₃ and two alkanes, which it binds too weakly or not at all. In rev-vdW-DF2, 7 differences between them of over 0.2 eV (0.61 on average) were 25% off, and 100% had the right sign. So rev-vdW-DF2 missed our pass mark (0.2 eV and 25%, with differences under 50% off and 85% right in sign). Trends between faces are barely tested. No measured case had a halogen, a precursor or a large ligand, or was on Mo or a compound.", "A random 75 early fragments were searched again, about three times as hard and from another seed. In rev-vdW-DF2 that found a state over 0.1 eV lower (3% of a mean formation energy) in 6 of them, by at most 0.8 eV. The larger ones among them had had about 50 to 65 starts on PET-MAD, where later ones have 112."], "formation_energy_eV": {"reaction": "3 CH4(g) → CH3CH2CH2* + 2.5 H2(g)", "rev-vdW-DF2": 1.55, "r²SCAN+rVV10": 1.81, "optB88-vdW": 1.46, "RPBE": 2.35, "range": "0.89 eV, 50% of their mean size (0.35 eV without RPBE)", "signs": "agree"}, "in_rev-vdW-DF2": {"bonded": "C to 1 Al", "bonds_to_the_slab_Å": {"C1–Al(s)": [2.03]}, "own_bonds_Å": {"C1–C4": 1.53, "C4–C7": 1.53}, "bader_charge_e": -0.74, "bader_charges_e": {"C1": -0.63, "C4": 0.06, "C7": 0.02}, "work_function_eV": {"clean": 4.01, "with_it": 4.15}, "largest_move_of_a_slab_atom_Å": 0.32, "structure_Å": "C1 0.00 0.00 2.33; H2 0.89 0.53 2.71; H3 -0.85 0.69 2.50; C4 -0.21 -1.31 3.09; H5 -1.03 -1.89 2.62; H6 -0.54 -1.11 4.12; C7 1.04 -2.18 3.13; H8 0.88 -3.12 3.67; H9 1.87 -1.65 3.63; H10 1.39 -2.43 2.11; Al(s) 0.17 -0.15 0.31"}, "run_times": ["a search for a fragment's poses with the learned potential PET-MAD (94 atoms): 653 s on 16 vCPUs (Intel Xeon).", "relaxations with a learned potential, and not DFT (94 atoms): 24 s on one shared H100.", "rev-vdW-DF2 relaxation of a slab, 5 runs (84 to 94 atoms): 35 to 1,126 s each on 16 vCPUs (AMD EPYC, Intel Xeon).", "rev-vdW-DF2 single point on a slab, with a search for lower electronic states, 3 runs (84 to 94 atoms): 18 to 240 s each on 16 vCPUs (AMD EPYC).", "r²SCAN+rVV10 single point on a slab, with a search for lower electronic states, 2 runs (84 to 94 atoms): 126 to 162 s each on 16 vCPUs (AMD EPYC).", "optB88-vdW single point on a slab, with a search for lower electronic states, 2 runs (84 to 94 atoms): 29 to 173 s each on 16 vCPUs (AMD EPYC, Intel Xeon).", "RPBE single point on a slab, with a search for lower electronic states, 2 runs (84 to 94 atoms): 28 to 163 s each on 16 vCPUs (AMD EPYC, Intel Xeon).", "rev-vdW-DF2 force constants of an adsorbate by finite differences in the DFT code, 2 runs (94 atoms): 676 to 1,600 s each on 16 vCPUs (Intel Xeon)."]}